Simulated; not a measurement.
{"formula": "Li2Mg2RuPdSn2", "space_group": "P-4m2", "property": "electric field gradients and quadrupole couplings", "method": {"name": "r²SCAN", "program": "our DFT code", "known_error": "In our tests on 74 crystals, 83 quadrupole couplings of various elements lay typically 10% from the measured ones, and within 25% four times in five, though small ones can be far off."}, "notes": ["The gradients are for atoms at rest. Vzz is the tensor's principal value of largest size. A coupling is the size of eQVzz/h, for the isotope's tabulated quadrupole moment Q (Stone, IAEA, INDC(NDS)-0833, 2021). A site's number counts its element's sites in the structure's order.", "Spin–orbit coupling is left out, which can move the gradients at and beside Sn. In our tests it moved some heavy elements' by next to nothing, and Bi's in Bi₂Se₃ by over half.", "The gradient at Pd is what is left of large parts that cancel. In our repeats of gradients over 0.3 × 10²¹ V/m² that passed our other checks, our DFT code's and VASP's sizes differed by over a quarter at 3 of 36 sites of Pd and 12 of 55 of Pt."], "caution": "Some of these results are doubtful; see the notes after them.", "values": {"sites": {"Li1": {"Vzz_1e21_V_per_m2": 0.08, "asymmetry": 0.0, "isotope": "7Li", "quadrupole_coupling_size_MHz": 0.077, "highest_NQR_line_MHz": 0.038}, "Li2": {"Vzz_1e21_V_per_m2": -0.07, "asymmetry": 0.0, "isotope": "7Li", "quadrupole_coupling_size_MHz": 0.066, "highest_NQR_line_MHz": 0.033}, "Mg": {"Vzz_1e21_V_per_m2": -0.43, "asymmetry": 0.87, "Vzz_axis": "at right angles to c", "isotope": "25Mg", "quadrupole_coupling_size_MHz": 2.06, "highest_NQR_line_MHz": 0.556}, "Ru": {"Vzz_1e21_V_per_m2": -0.66, "asymmetry": 0.0, "isotope": "101Ru", "quadrupole_coupling_size_MHz": 7.32, "highest_NQR_line_MHz": 2.2}, "Pd": {"Vzz_1e21_V_per_m2": 0.82, "asymmetry": 0.0, "isotope": "105Pd", "quadrupole_coupling_size_MHz": 13.1, "highest_NQR_line_MHz": 3.92}, "Sn": {"Vzz_1e21_V_per_m2": -7.27, "asymmetry": 0.78}}}, "structure": {"cell": {"a": 4.535, "c": 6.435}, "sites": [["Li", "1a", 0, 0, 0], ["Li", "1c", 0.5, 0.5, 0.5], ["Mg", "2g", 0, 0.5, 0.2501], ["Ru", "1b", 0.5, 0.5, 0], ["Pd", "1d", 0, 0, 0.5], ["Sn", "2g", 0, 0.5, 0.7615]], "relaxed_in": "r²SCAN", "starting_structure": "a calculated one from the Open Quantum Materials Database"}, "ground_state": {"method": "r²SCAN", "program": "our DFT code", "energy_above_hull_meV_per_atom": 12, "magnetic_order": "none"}, "notes_on_the_results": {"notes": ["At Li1, Li2, Ru, Pd and Sn, a coarser mesh of k-points may change the gradient by up to a quarter, or by 0.04 × 10²¹ V/m² where it is small.", "Where the asymmetry is near 1, Vzz's sign and axis say little."]}, "run_times": {"this_property": ["Our DFT code, r²SCAN single point with electric field gradients (8 atoms, 2,916 k-points): 37 s on 16 vCPUs (Intel Xeon).", "Our DFT code, r²SCAN single point with electric field gradients (8 atoms, 1,372 k-points): 50 s on 4 vCPUs (Intel Xeon).", "Together these used 13 vCPU-minutes."]}}